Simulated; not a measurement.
{"formula": "Cs2LiYBr6", "space_group": "R-3m", "property": "relaxed structure and formation energy", "method": {"name": "r²SCAN+rVV10", "program": "dft"}, "notes": ["A learned potential took the relaxation's first steps, and DFT finished it. No distortion of lower symmetry was looked for, except any that an order of spins or orbitals brings, so the crystal may be unstable against one.", "The hull is built from a list of measured and predicted phases of these elements, in the same method. Most of those were relaxed by a learned potential and then loosely by DFT, which in a few left the potential's cell as it was.", "In our tests the cohesive energies of 22 transition metals missed by 0.4 eV per atom on average, and a compound carries its elements' errors in proportion.", "A label such as Cs1 counts that element's sites, in the structure's order.", "The formation energy is relative to bcc Cs, bcc Li, hcp Y (ferromagnetic in r²SCAN+rVV10, unlike the real metal; the moments lower that metal by about 40 meV per Y atom) and solid Br₂.", "The gap of a halide in r²SCAN+rVV10 is typically 25 to 35% too narrow, by our tests."], "caution": "Some of these results are doubtful; see the notes after them.", "values": {"formation_energy_eV_per_atom": -2.094, "energy_above_hull_meV_per_atom": 0, "cohesive_energy_eV_per_atom": 3.74, "band_gap_eV": 4.54, "gap_is_direct": true, "least_direct_gap_eV": 4.54, "density_g_per_cm3": 4.2, "volume_Å3_per_atom": 33.26, "magnetic_order": "none", "dimensions_of_bonding": 3, "is_polar": false, "nearest_neighbours_Å": {"Li–Br": 2.69, "Y–Br": 2.76, "Cs–Br": 3.86}, "neighbours": {"Cs1 and Cs2": "12 Br at 3.86 to 3.96 Å", "Li1": "6 Br at 2.69 Å [LiBr₆ octahedron]", "Li2": "6 Br at 2.74 Å [LiBr₆ octahedron]", "Y": "6 Br (3 at 2.76 and 3 at 2.78 Å) [YBr₆ octahedron]", "Br1 and Br2": "1 Li at 2.69 to 2.74 Å, 1 Y at 2.76 to 2.78 Å and 4 Cs at 3.86 to 3.96 Å"}, "shortest_distances_of_other_pairs_Å": {"Li–Y": 3.32}, "lowest_mixture_of_other_formulas": [{"formula": "Cs3Y2Br9", "space_group": "R-3c", "share_of_atoms": 0.467, "formation_energy_eV_per_atom": -2.172, "structure_is_from": "the Materials Project"}, {"formula": "Cs3YBr6", "space_group": "P4_2/m", "share_of_atoms": 0.333, "formation_energy_eV_per_atom": -2.163, "structure_is_by_analogy": true}, {"formula": "LiBr", "space_group": "Fm-3m", "share_of_atoms": 0.2, "formation_energy_eV_per_atom": -1.736, "structure_is_from": "the Materials Project"}], "energy_above_that_mixture_meV_per_atom": -12}, "measured": ["Measured on Cs2LiYBr6 (Fm-3m): band gap 5.7 eV.", "Measured on Cs2LiYBr6 (elpasolite, Fm-3m): density 4.15 g/cm³ (single crystal, Ce-doped)."], "structure": {"cell": {"a": 7.717, "c": 38.684}, "sites": [["Cs", "6c", 0, 0, 0.126], ["Cs", "6c", 0, 0, 0.2911], ["Li", "3a", 0, 0, 0], ["Li", "3b", 0, 0, 0.5], ["Y", "6c", 0, 0, 0.4142], ["Br", "18h", 0.1651, 0.8349, 0.4581], ["Br", "18h", 0.1634, 0.8366, 0.0405]], "relaxed_in": "r²SCAN+rVV10", "before_relaxation": {"source": "a calculated one from the Alexandria database", "space_group": "R-3m", "cell": {"a": 7.94, "c": 39.651}, "sites": [["Cs", "6c", 0, 0, 0.1256], ["Cs", "6c", 0, 0, 0.2906], ["Li", "3a", 0, 0, 0], ["Li", "3b", 0, 0, 0.5], ["Y", "6c", 0, 0, 0.4137], ["Br", "18h", 0.1608, 0.8392, 0.4573], ["Br", "18h", 0.1652, 0.8348, 0.0406]]}}, "notes_on_the_results": {"notes": ["Through its 6 Br, Li1 shares corners with 6 Y. Through its 6 Br, Li2 shares faces with 2 Y. Through its 6 Br, Y shares a face with 1 Li, and corners with 3 Li. That count leaves out Cs.", "Another structure of this formula, one from the Materials Project in space group Fm-3m, lies 4 meV per atom below the crystal, which counts as a tie, and has nearly the same volume.", "No moments survive from a start with parallel spins.", "The band gap is direct, at Γ."], "on_the_method": {"known_error": "On compounds with a large volume per atom in our tests, it missed measured formation enthalpies by 0.06 eV per atom and volumes by 1.7% on average. Its competing phases and elements may have used any of our builds. Put on one zero, their energies agreed within 0.13 meV per atom in nine of ten, but about one magnetic run in fifty ended in another state."}}, "run_times": {"relaxation_and_ground_state": ["The learned potential PET-MAD, first guess at the structure, which DFT may not use (20 atoms): 11 s on 4 vCPUs (Intel Xeon).", "r²SCAN+rVV10 single point (20 atoms, 16 k-points, spin-polarised): 25 s on 4 vCPUs (Intel Xeon).", "r²SCAN+rVV10 single point (20 atoms, 64 k-points): 15 s on 16 vCPUs (Intel Xeon).", "r²SCAN+rVV10 relaxation (20 atoms, 16 k-points, 7 steps): 13 s on 16 vCPUs (Intel Xeon).", "r²SCAN+rVV10 single point with band energies (20 atoms, 25 k-points, bands at 26 k-points): 15 s on 16 vCPUs (Intel Xeon).", "r²SCAN+rVV10 single point with band energies (20 atoms, 25 k-points, bands at 3 k-points): 25 s on 4 vCPUs (Intel Xeon).", "Together these used 16 vCPU-minutes."]}}